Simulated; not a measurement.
{"material": "amorphous Hf₀.₈Ga₀.₂O₁.₉ on InAlAs₂", "family": "amorphous insulators on silicon, germanium and other cubic channels", "design": {"channel": "InAlAs2", "host": "Hf", "guest": "Ga", "share": 0.2, "nitrogen": 0}, "what": "one periodic stack of amorphous Hf₀.₈Ga₀.₂O₁.₉ and InAlAs₂(001), with two interfaces", "formula": "Al24Ga10Hf40In24As40O107", "method": "A stack is periodic, with two abrupt interfaces on InAlAs₂(001), and has no native oxide, interlayer, hydrogen or fixed charge. Both of the channel's faces end in Al and In. The insulator has just enough extra anions to take the electrons of the faces' cut bonds. The channel is an unstrained, ordered cell of eight atoms, and not a random alloy. The insulator was melted and quenched between the faces by the learned potential PET-MAD, with every mass set to 25 u, under restraints that keep the channel whole, its back bonds free of anions, the anions apart and the film unpolarised. Then r²SCAN relaxed it for up to about eight steps at one k-point, with the channel's inner planes held, and lined up the two sides by the potentials at their atoms. The insulator's edges are medians over 6 cells of the glass alone, which PET-MAD quenched and r²SCAN relaxed. They are from PBE0 with 1/ε∞ of exact exchange, in one snapshot of PET-MAD's zero-point and 300 K vibrations. The channel's edges are HSE06's at r²SCAN's lattice, with the valence edge raised as spin–orbit coupling raises r²SCAN's. The code is our DFT code, but for the channel's lattice and spin–orbit shift and the glass's ε∞, which are VASP's.", "check_against_measurements": {"summary": "This method failed its check, against internal photoemission from one group on 12 channels and photoemission from seven groups on silicon. Between channels, a change in the insulator's conduction edge over the channel's valence edge was 0.68 eV off (root mean square), where 0.5 was allowed and predicting no change gives 0.70. A change of insulator was 0.69 eV off for electrons, against 0.64, and 0.87 for holes, against 0.92. Without silica, both were about twice as far off as predicting no change. Against internal photoemission, the conduction edges of insulators other than silica lay 0.5 eV too low on silicon, on average, and 0.5 eV too high on germanium. Barriers for holes were 0.7 eV too high on average, and Al₂O₃'s and HfO₂'s on silicon 0.9 to 2.3 eV too high. Nine of the alloy channels weren't compared, SiGe among them. The channel's gap, which the barrier for electrons subtracts, is unchecked, as are the density, the permittivity and the bonds.", "properties": {}}, "caveats": ["The potential feels no long-range field, and it sets where the ions near the interface end up, and so the interface's dipole. Melting eight pairs again in r²SCAN moved their mean barriers by up to 0.7 eV, and the standard errors leave that out.", "A stack has a gap if r²SCAN gives it over 0.3 eV at its one k-point. The others are averaged in, and the mean is unsound if they are the majority.", "By our own rule, a cell is partly crystallised if its cations' strongest Bragg peak is over half a perfect crystal's. Glassy ones have 0.15 to 0.4 of it, and some lie between.", "The hybrid's gaps of these glasses can miss those of real films by about 2 eV either way. Silica's is 9.9 eV against a measured 8.9 (Afanas'ev and Stesmans, 2000)."], "this_stack": {"electron_barrier_ev": 1.711, "hole_barrier_ev": 2.647, "r2scan_gap_at_one_k_point_ev": 1.718}, "mean_of_all_stacks": {"electron_barrier_ev": 1.447, "hole_barrier_ev": 2.91, "percent_with_a_gap": 100.0}, "partly_crystallised": false, "strongest_bragg_peak_of_the_cations": 0.167, "mean_atom_of_the_channel_faces": {"bonds_to_insulator_anions": 2.25, "bonds_to_insulator_cations": 0.125, "bonds_along_the_face": 0.0, "share_with_under_four_bonds": 0.0}, "largest_force_left_ev_angstrom": 0.131, "quench_ps": 13.8, "structure_from_learned_potential": {"lattice_angstrom": [[11.771, 0.0, 0.0], [0.0, 11.771, 0.0], [0.0, 0.0, 31.725]], "sites_fractional": [["Al", 0.9978, 0.9835, 0.4653], ["In", 0.2646, 0.2634, 0.4526], ["Al", 0.0059, 0.4952, 0.4616], ["In", 0.2931, 0.776, 0.4782], ["Al", 0.512, 0.0001, 0.4685], ["In", 0.7297, 0.2232, 0.4641], ["Al", 0.4869, 0.4884, 0.4614], ["In", 0.7782, 0.7768, 0.4515], ["As", 0.1112, 0.3723, 0.4125], ["As", 0.3932, 0.1151, 0.4177], ["As", 0.1279, 0.8663, 0.4216], ["As", 0.3871, 0.6358, 0.4201], ["As", 0.6118, 0.3663, 0.4174], ["As", 0.887, 0.1205, 0.4192], ["As", 0.6135, 0.8812, 0.4156], ["As", 0.8923, 0.6209, 0.4143], ["Al", 0.9952, 0.2455, 0.3703], ["In", 0.2462, 0.9954, 0.3721], ["Al", 0.0091, 0.7522, 0.3719], ["In", 0.2522, 0.5078, 0.3721], ["Al", 0.4996, 0.246, 0.3703], ["In", 0.7524, 0.0044, 0.3699], ["Al", 0.5003, 0.751, 0.371], ["In", 0.7476, 0.4969, 0.3718], ["As", 0.1142, 0.125, 0.3247], ["As", 0.3858, 0.375, 0.3247], ["As", 0.1142, 0.625, 0.3247], ["As", 0.3858, 0.875, 0.3247], ["As", 0.6142, 0.125, 0.3247], ["As", 0.8858, 0.375, 0.3247], ["As", 0.6142, 0.625, 0.3247], ["As", 0.8858, 0.875, 0.3247], ["Al", 0.0, 0.0, 0.2783], ["In", 0.25, 0.25, 0.2783], ["Al", 0.0, 0.5, 0.2783], ["In", 0.25, 0.75, 0.2783], ["Al", 0.5, 0.0, 0.2783], ["In", 0.75, 0.25, 0.2783], ["Al", 0.5, 0.5, 0.2783], ["In", 0.75, 0.75, 0.2783], ["As", 0.1142, 0.375, 0.2319], ["As", 0.3858, 0.125, 0.2319], ["As", 0.1142, 0.875, 0.2319], ["As", 0.3858, 0.625, 0.2319], ["As", 0.6142, 0.375, 0.2319], ["As", 0.8858, 0.125, 0.2319], ["As", 0.6142, 0.875, 0.2319], ["As", 0.8858, 0.625, 0.2319], ["Al", 0.0, 0.25, 0.1855], ["In", 0.25, 0.0, 0.1855], ["Al", 0.0, 0.75, 0.1855], ["In", 0.25, 0.5, 0.1855], ["Al", 0.5, 0.25, 0.1855], ["In", 0.75, 0.0, 0.1855], ["Al", 0.5, 0.75, 0.1855], ["In", 0.75, 0.5, 0.1855], ["As", 0.1142, 0.125, 0.1391], ["As", 0.3858, 0.375, 0.1391], ["As", 0.1142, 0.625, 0.1391], ["As", 0.3858, 0.875, 0.1391], ["As", 0.6142, 0.125, 0.1391], ["As", 0.8858, 0.375, 0.1391], ["As", 0.6142, 0.625, 0.1391], ["As", 0.8858, 0.875, 0.1391], ["Al", 0.9963, 0.996, 0.0904], ["In", 0.2445, 0.254, 0.0935], ["Al", 0.9924, 0.5064, 0.0914], ["In", 0.2524, 0.7457, 0.0891], ["Al", 0.4915, 0.0057, 0.0972], ["In", 0.7487, 0.2579, 0.0886], ["Al", 0.4956, 0.5042, 0.0911], ["In", 0.7562, 0.7479, 0.0925], ["As", 0.1045, 0.3769, 0.0477], ["As", 0.3808, 0.1229, 0.0501], ["As", 0.1111, 0.8728, 0.0418], ["As", 0.396, 0.6296, 0.0422], ["As", 0.6119, 0.3908, 0.0397], ["As", 0.8816, 0.12, 0.041], ["As", 0.6102, 0.8854, 0.0553], ["As", 0.8894, 0.6363, 0.0386], ["Al", 0.0172, 0.2378, 0.9991], ["In", 0.2403, 0.0135, 0.999], ["Al", 0.042, 0.7304, 0.9874], ["In", 0.2663, 0.4795, 0.0055], ["Al", 0.4852, 0.2505, 0.0023], ["In", 0.6966, 0.0302, 0.0026], ["Al", 0.5209, 0.8153, 0.9921], ["In", 0.7055, 0.573, 0.9958], ["O", 0.7511, 0.2588, 0.5312], ["Ga", 0.7385, 0.0161, 0.7229], ["O", 0.1983, 0.0793, 0.6715], ["O", 0.6012, 0.2059, 0.6197], ["Hf", 0.4536, 0.2103, 0.8127], ["O", 0.6199, 0.9041, 0.9569], ["O", 0.1814, 0.9443, 0.9383], ["O", 0.4544, 0.6692, 0.639], ["O", 0.8526, 0.3603, 0.6337], ["Hf", 0.6188, 0.1583, 0.5559], ["O", 0.7827, 0.778, 0.5998], ["O", 0.9384, 0.2701, 0.9545], ["O", 0.8122, 0.6323, 0.8396], ["O", 0.1477, 0.1794, 0.9796], ["Hf", 0.8669, 0.6172, 0.5982], ["O", 0.3575, 0.126, 0.9408], ["O", 0.1003, 0.2821, 0.6526], ["Hf", 0.8967, 0.6673, 0.8913], ["O", 0.9632, 0.6869, 0.5499], ["O", 0.3353, 0.9792, 0.7403], ["O", 0.9652, 0.9145, 0.5735], ["O", 0.6278, 0.8535, 0.7944], ["O", 0.4423, 0.7649, 0.8798], ["Hf", 0.1275, 0.6406, 0.7578], ["O", 0.7807, 0.66, 0.9373], ["O", 0.1502, 0.5017, 0.6539], ["O", 0.0623, 0.0763, 0.498], ["O", 0.5819, 0.1568, 0.9741], ["O", 0.2399, 0.6749, 0.7029], ["Hf", 0.1564, 0.5674, 0.9168], ["Hf", 0.4603, 0.3091, 0.6256], ["O", 0.5538, 0.7004, 0.5683], ["Hf", 0.1143, 0.3919, 0.6034], ["O", 0.2791, 0.2809, 0.6009], ["O", 0.9953, 0.5513, 0.7808], ["O", 0.8372, 0.7195, 0.769], ["Hf", 0.5817, 0.0443, 0.6422], ["Hf", 0.1842, 0.3729, 0.7007], ["Hf", 0.7366, 0.4363, 0.6768], ["O", 0.3884, 0.8685, 0.9768], ["O", 0.4089, 0.1296, 0.6504], ["O", 0.1574, 0.7011, 0.5994], ["O", 0.4821, 0.2708, 0.5581], ["O", 0.9148, 0.8852, 0.6699], ["O", 0.2475, 0.7121, 0.909], ["Hf", 0.9512, 0.0453, 0.779], ["O", 0.1277, 0.8632, 0.6477], ["Ga", 0.4186, 0.6138, 0.5827], ["O", 0.1766, 0.0601, 0.5796], ["Hf", 0.3271, 0.1342, 0.7138], ["Hf", 0.5368, 0.8913, 0.8508], ["O", 0.2157, 0.2381, 0.7402], ["O", 0.1089, 0.581, 0.4828], ["O", 0.4246, 0.4597, 0.5903], ["Hf", 0.7071, 0.1155, 0.8333], ["Ga", 0.6626, 0.6221, 0.5323], ["O", 0.3713, 0.3258, 0.9796], ["Hf", 0.487, 0.3763, 0.7257], ["O", 0.9438, 0.655, 0.6521], ["O", 0.8054, 0.5616, 0.7146], ["O", 0.5805, 0.69, 0.969], ["O", 0.6995, 0.7759, 0.6866], ["O", 0.7452, 0.7475, 0.5154], ["O", 0.6378, 0.0193, 0.8794], ["Hf", 0.3417, 0.3618, 0.542], ["O", 0.3199, 0.878, 0.5881], ["Hf", 0.4935, 0.9172, 0.7569], ["Ga", 0.7323, 0.284, 0.7611], ["O", 0.0218, 0.2757, 0.5647], ["O", 0.9219, 0.4108, 0.494], ["O", 0.2155, 0.4232, 0.9386], ["O", 0.9637, 0.0881, 0.6378], ["O", 0.1611, 0.8024, 0.5246], ["O", 0.7927, 0.2837, 0.705], ["Hf", 0.4673, 0.879, 0.5655], ["O", 0.5285, 0.0421, 0.8062], ["O", 0.2944, 0.0992, 0.8082], ["O", 0.6819, 0.8015, 0.8722], ["O", 0.5771, 0.0001, 0.7099], ["O", 0.4635, 0.2042, 0.7412], ["O", 0.9883, 0.4927, 0.5816], ["Hf", 0.8512, 0.969, 0.619], ["O", 0.7445, 0.0462, 0.6658], ["Hf", 0.8572, 0.7465, 0.7066], ["Hf", 0.2509, 0.2526, 0.9382], ["O", 0.1879, 0.7574, 0.7951], ["O", 0.9593, 0.0268, 0.9128], ["Hf", 0.1126, 0.685, 0.659], ["Hf", 0.3049, 0.7151, 0.8443], ["O", 0.8414, 0.9158, 0.7463], ["Ga", 0.3909, 0.6667, 0.6915], ["Hf", 0.5173, 0.0997, 0.9167], ["Ga", 0.8832, 0.8163, 0.5374], ["O", 0.7184, 0.0382, 0.5863], ["O", 0.7718, 0.1239, 0.7667], ["O", 0.8958, 0.8879, 0.4847], ["O", 0.5679, 0.3917, 0.6642], ["Ga", 0.4939, 0.6301, 0.7673], ["O", 0.8307, 0.3866, 0.7898], ["O", 0.6268, 0.2491, 0.8039], ["O", 0.6276, 0.6031, 0.7889], ["O", 0.3522, 0.3353, 0.6813], ["O", 0.3799, 0.3977, 0.4815], ["O", 0.3751, 0.6028, 0.8028], ["O", 0.0347, 0.7258, 0.718], ["Ga", 0.2586, 0.1313, 0.6213], ["O", 0.4239, 0.9773, 0.8886], ["O", 0.8313, 0.9881, 0.8242], ["O", 0.4683, 0.758, 0.7314], ["O", 0.0028, 0.5435, 0.8959], ["O", 0.6042, 0.0988, 0.4932], ["O", 0.0941, 0.9604, 0.7502], ["O", 0.0067, 0.7732, 0.9346], ["O", 0.5582, 0.8822, 0.6231], ["O", 0.2307, 0.5552, 0.8562], ["Ga", 0.1118, 0.1614, 0.5398], ["Hf", 0.6342, 0.7269, 0.6338], ["O", 0.3245, 0.6556, 0.5385], ["Hf", 0.1385, 0.628, 0.5409], ["O", 0.207, 0.4669, 0.5577], ["O", 0.5738, 0.5496, 0.497], ["O", 0.7176, 0.5743, 0.6338], ["Hf", 0.0551, 0.9858, 0.6867], ["O", 0.5149, 0.2107, 0.8727], ["O", 0.7708, 0.5192, 0.555], ["O", 0.1222, 0.2108, 0.8894], ["Hf", 0.2859, 0.4428, 0.8125], ["Hf", 0.7895, 0.8182, 0.8172], ["O", 0.0012, 0.2054, 0.7977], ["O", 0.4989, 0.0402, 0.5733], ["O", 0.3911, 0.8559, 0.8079], ["O", 0.2178, 0.876, 0.86], ["O", 0.4372, 0.8994, 0.5005], ["O", 0.9621, 0.1121, 0.7178], ["O", 0.4456, 0.5418, 0.7208], ["O", 0.2053, 0.4799, 0.753], ["Hf", 0.873, 0.3748, 0.5501], ["Hf", 0.9352, 0.2393, 0.6726], ["O", 0.8155, 0.2045, 0.867], ["O", 0.0827, 0.0219, 0.8284], ["O", 0.1283, 0.3676, 0.8188], ["Ga", 0.6685, 0.7696, 0.9287], ["Hf", 0.058, 0.9053, 0.8927], ["Hf", 0.1621, 0.1973, 0.8279], ["Hf", 0.9502, 0.1874, 0.9024], ["Hf", 0.1501, 0.8789, 0.5826], ["Hf", 0.7823, 0.5571, 0.7802], ["O", 0.6499, 0.4097, 0.738], ["O", 0.4305, 0.3789, 0.7867], ["O", 0.9424, 0.81, 0.8575], ["O", 0.0132, 0.3564, 0.7178], ["Hf", 0.3239, 0.8653, 0.9195], ["O", 0.1333, 0.6161, 0.9781], ["O", 0.3122, 0.2917, 0.8449], ["Hf", 0.9972, 0.3796, 0.7789], ["Hf", 0.224, 0.9403, 0.7968], ["O", 0.2353, 0.2422, 0.5173]]}, "structure_after_r2scan": {"lattice_angstrom": [[11.771, 0.0, 0.0], [0.0, 11.771, 0.0], [0.0, 0.0, 31.725]], "sites_fractional": [["Al", 0.0005, 0.9871, 0.4654], ["In", 0.2672, 0.2648, 0.4538], ["Al", 0.0107, 0.4974, 0.4625], ["In", 0.2987, 0.7833, 0.4773], ["Al", 0.5159, 0.0014, 0.4695], ["In", 0.7329, 0.2244, 0.465], ["Al", 0.4917, 0.4883, 0.4625], ["In", 0.7803, 0.7785, 0.4531], ["As", 0.114, 0.3726, 0.4133], ["As", 0.3955, 0.1169, 0.4187], ["As", 0.1303, 0.8676, 0.4221], ["As", 0.3902, 0.6364, 0.4213], ["As", 0.6155, 0.3667, 0.418], ["As", 0.8884, 0.1231, 0.4196], ["As", 0.6154, 0.8804, 0.4167], ["As", 0.8945, 0.6231, 0.4157], ["Al", 0.9973, 0.2471, 0.3703], ["In", 0.2482, 0.9977, 0.3723], ["Al", 0.0102, 0.7532, 0.372], ["In", 0.2539, 0.5092, 0.3726], ["Al", 0.5014, 0.2472, 0.3707], ["In", 0.7531, 0.0052, 0.3704], ["Al", 0.5015, 0.7512, 0.3712], ["In", 0.7501, 0.4993, 0.3721], ["As", 0.1142, 0.125, 0.3247], ["As", 0.3858, 0.375, 0.3247], ["As", 0.1142, 0.625, 0.3247], ["As", 0.3858, 0.875, 0.3247], ["As", 0.6142, 0.125, 0.3247], ["As", 0.8858, 0.375, 0.3247], ["As", 0.6142, 0.625, 0.3247], ["As", 0.8858, 0.875, 0.3247], ["Al", 0.0, 0.0, 0.2783], ["In", 0.25, 0.25, 0.2783], ["Al", 0.0, 0.5, 0.2783], ["In", 0.25, 0.75, 0.2783], ["Al", 0.5, 0.0, 0.2783], ["In", 0.75, 0.25, 0.2783], ["Al", 0.5, 0.5, 0.2783], ["In", 0.75, 0.75, 0.2783], ["As", 0.1142, 0.375, 0.2319], ["As", 0.3858, 0.125, 0.2319], ["As", 0.1142, 0.875, 0.2319], ["As", 0.3858, 0.625, 0.2319], ["As", 0.6142, 0.375, 0.2319], ["As", 0.8858, 0.125, 0.2319], ["As", 0.6142, 0.875, 0.2319], ["As", 0.8858, 0.625, 0.2319], ["Al", 0.0, 0.25, 0.1855], ["In", 0.25, 0.0, 0.1855], ["Al", 0.0, 0.75, 0.1855], ["In", 0.25, 0.5, 0.1855], ["Al", 0.5, 0.25, 0.1855], ["In", 0.75, 0.0, 0.1855], ["Al", 0.5, 0.75, 0.1855], ["In", 0.75, 0.5, 0.1855], ["As", 0.1142, 0.125, 0.1391], ["As", 0.3858, 0.375, 0.1391], ["As", 0.1142, 0.625, 0.1391], ["As", 0.3858, 0.875, 0.1391], ["As", 0.6142, 0.125, 0.1391], ["As", 0.8858, 0.375, 0.1391], ["As", 0.6142, 0.625, 0.1391], ["As", 0.8858, 0.875, 0.1391], ["Al", 0.9959, 0.9958, 0.0911], ["In", 0.2464, 0.2524, 0.0935], ["Al", 0.9936, 0.5054, 0.0915], ["In", 0.2531, 0.7453, 0.0901], ["Al", 0.4929, 0.0042, 0.0968], ["In", 0.7485, 0.2573, 0.0894], ["Al", 0.4971, 0.5037, 0.091], ["In", 0.7589, 0.7453, 0.0929], ["As", 0.1067, 0.3767, 0.0481], ["As", 0.3804, 0.1193, 0.0498], ["As", 0.1071, 0.8673, 0.0436], ["As", 0.3981, 0.6328, 0.043], ["As", 0.6137, 0.3886, 0.0402], ["As", 0.8809, 0.1187, 0.0425], ["As", 0.6124, 0.8818, 0.0565], ["As", 0.8909, 0.6337, 0.0387], ["Al", 0.0191, 0.2336, 0.0016], ["In", 0.2378, 0.0047, 0.0021], ["Al", 0.0425, 0.7279, 0.9883], ["In", 0.2666, 0.4845, 0.0072], ["Al", 0.485, 0.2484, 0.0033], ["In", 0.6983, 0.027, 0.0039], ["Al", 0.524, 0.8129, 0.9932], ["In", 0.7084, 0.5696, 0.996], ["O", 0.7593, 0.2573, 0.5322], ["Ga", 0.7479, 0.0163, 0.7249], ["O", 0.2076, 0.0776, 0.673], ["O", 0.6105, 0.2047, 0.6207], ["Hf", 0.4635, 0.2115, 0.8128], ["O", 0.6236, 0.9009, 0.9583], ["O", 0.1892, 0.9476, 0.9394], ["O", 0.4648, 0.6671, 0.6403], ["O", 0.862, 0.3564, 0.6355], ["Hf", 0.6269, 0.1563, 0.5569], ["O", 0.7917, 0.7797, 0.6022], ["O", 0.9436, 0.2671, 0.9565], ["O", 0.8206, 0.633, 0.8402], ["O", 0.1507, 0.1737, 0.9836], ["Hf", 0.8766, 0.6181, 0.5985], ["O", 0.371, 0.1476, 0.9368], ["O", 0.1104, 0.2812, 0.6539], ["Hf", 0.9015, 0.6706, 0.8923], ["O", 0.9734, 0.6871, 0.5506], ["O", 0.3445, 0.9817, 0.7427], ["O", 0.9744, 0.9132, 0.5748], ["O", 0.6349, 0.8536, 0.7962], ["O", 0.4509, 0.7661, 0.8818], ["Hf", 0.1376, 0.6412, 0.7589], ["O", 0.7855, 0.6591, 0.9387], ["O", 0.1589, 0.5011, 0.6554], ["O", 0.066, 0.0764, 0.4993], ["O", 0.5849, 0.1563, 0.9758], ["O", 0.2496, 0.6754, 0.7041], ["Hf", 0.1621, 0.5685, 0.9172], ["Hf", 0.4702, 0.3076, 0.6262], ["O", 0.5641, 0.6994, 0.5695], ["Hf", 0.122, 0.3915, 0.6045], ["O", 0.2876, 0.2793, 0.602], ["O", 0.0064, 0.5503, 0.7819], ["O", 0.8465, 0.7182, 0.7697], ["Hf", 0.5922, 0.0424, 0.6429], ["Hf", 0.1944, 0.373, 0.7017], ["Hf", 0.747, 0.4349, 0.6775], ["O", 0.3915, 0.8692, 0.9791], ["O", 0.4181, 0.1279, 0.6512], ["O", 0.1615, 0.7003, 0.6001], ["O", 0.4907, 0.2685, 0.559], ["O", 0.9235, 0.8835, 0.6722], ["O", 0.2572, 0.7105, 0.9111], ["Hf", 0.9599, 0.0464, 0.7814], ["O", 0.1363, 0.8622, 0.6492], ["Ga", 0.4304, 0.6114, 0.584], ["O", 0.183, 0.0595, 0.5811], ["Hf", 0.3375, 0.1344, 0.7143], ["Hf", 0.5453, 0.892, 0.8526], ["O", 0.2281, 0.2382, 0.7415], ["O", 0.1153, 0.5795, 0.4844], ["O", 0.4345, 0.4573, 0.5915], ["Hf", 0.7134, 0.1186, 0.8352], ["Ga", 0.6709, 0.6194, 0.5331], ["O", 0.3688, 0.329, 0.9851], ["Hf", 0.4978, 0.3762, 0.7261], ["O", 0.9532, 0.6545, 0.6528], ["O", 0.818, 0.5594, 0.7156], ["O", 0.5839, 0.6874, 0.9706], ["O", 0.7077, 0.7724, 0.6885], ["O", 0.7548, 0.745, 0.5171], ["O", 0.6477, 0.0176, 0.881], ["Hf", 0.35, 0.3597, 0.543], ["O", 0.328, 0.8781, 0.5904], ["Hf", 0.5021, 0.9178, 0.7583], ["Ga", 0.7427, 0.2848, 0.7618], ["O", 0.0296, 0.2748, 0.5661], ["O", 0.9285, 0.4112, 0.4949], ["O", 0.2216, 0.4256, 0.9392], ["O", 0.9737, 0.0844, 0.6401], ["O", 0.1729, 0.8035, 0.5256], ["O", 0.8046, 0.284, 0.707], ["Hf", 0.4742, 0.8762, 0.5668], ["O", 0.5372, 0.0424, 0.8076], ["O", 0.3027, 0.098, 0.8113], ["O", 0.6903, 0.8009, 0.8734], ["O", 0.5859, 0.0005, 0.7116], ["O", 0.4737, 0.2041, 0.7424], ["O", 0.9938, 0.4901, 0.5841], ["Hf", 0.8602, 0.9652, 0.6206], ["O", 0.7542, 0.0427, 0.6677], ["Hf", 0.8666, 0.7419, 0.7074], ["Hf", 0.2508, 0.2557, 0.9429], ["O", 0.1977, 0.7571, 0.7966], ["O", 0.9668, 0.0293, 0.9148], ["Hf", 0.1217, 0.6838, 0.66], ["Hf", 0.3141, 0.7146, 0.8461], ["O", 0.8487, 0.9159, 0.7498], ["Ga", 0.4005, 0.6664, 0.6927], ["Hf", 0.5278, 0.1031, 0.9168], ["Ga", 0.8946, 0.8159, 0.5373], ["O", 0.7269, 0.0374, 0.5889], ["O", 0.7823, 0.1247, 0.7686], ["O", 0.9, 0.8898, 0.4853], ["O", 0.5782, 0.3893, 0.6651], ["Ga", 0.5037, 0.6307, 0.7684], ["O", 0.8411, 0.3864, 0.7914], ["O", 0.6363, 0.2507, 0.8034], ["O", 0.6376, 0.6037, 0.7898], ["O", 0.3621, 0.3335, 0.6826], ["O", 0.3845, 0.3973, 0.4825], ["O", 0.3867, 0.6035, 0.8048], ["O", 0.0442, 0.725, 0.7192], ["Ga", 0.2664, 0.1303, 0.6225], ["O", 0.4336, 0.978, 0.8918], ["O", 0.8388, 0.9903, 0.8266], ["O", 0.4757, 0.7587, 0.7329], ["O", 0.0085, 0.5479, 0.8963], ["O", 0.6104, 0.0984, 0.494], ["O", 0.1024, 0.9603, 0.7527], ["O", 0.0108, 0.7756, 0.9359], ["O", 0.5654, 0.8803, 0.6247], ["O", 0.2389, 0.5552, 0.8571], ["Ga", 0.1185, 0.1603, 0.541], ["Hf", 0.644, 0.7263, 0.6351], ["O", 0.3353, 0.6554, 0.5409], ["Hf", 0.1542, 0.6288, 0.5412], ["O", 0.2165, 0.4664, 0.5595], ["O", 0.5778, 0.5465, 0.4993], ["O", 0.7284, 0.5738, 0.6352], ["Hf", 0.0638, 0.9839, 0.6886], ["O", 0.5366, 0.2101, 0.8713], ["O", 0.7788, 0.518, 0.5565], ["O", 0.1292, 0.2147, 0.892], ["Hf", 0.2968, 0.4436, 0.813], ["Hf", 0.7981, 0.8198, 0.8172], ["O", 0.0111, 0.2054, 0.8012], ["O", 0.5094, 0.0367, 0.5742], ["O", 0.3997, 0.8571, 0.8099], ["O", 0.2267, 0.8744, 0.862], ["O", 0.442, 0.9007, 0.5018], ["O", 0.9718, 0.1112, 0.72], ["O", 0.4551, 0.5417, 0.7222], ["O", 0.2159, 0.4808, 0.7537], ["Hf", 0.8814, 0.3736, 0.5508], ["Hf", 0.9458, 0.237, 0.6743], ["O", 0.8199, 0.2072, 0.8697], ["O", 0.0915, 0.0203, 0.8317], ["O", 0.1402, 0.3677, 0.8197], ["Ga", 0.6719, 0.767, 0.9296], ["Hf", 0.064, 0.9087, 0.893], ["Hf", 0.173, 0.1989, 0.831], ["Hf", 0.9569, 0.1891, 0.9037], ["Hf", 0.1582, 0.8786, 0.5842], ["Hf", 0.792, 0.5564, 0.7814], ["O", 0.6606, 0.4113, 0.7387], ["O", 0.4413, 0.3802, 0.7869], ["O", 0.9503, 0.8118, 0.8581], ["O", 0.0251, 0.3526, 0.72], ["Hf", 0.3304, 0.8655, 0.921], ["O", 0.1357, 0.6154, 0.979], ["O", 0.3244, 0.2928, 0.845], ["Hf", 0.0072, 0.379, 0.7806], ["Hf", 0.233, 0.9404, 0.7987], ["O", 0.2419, 0.241, 0.5189]]}, "definitions": "The barrier for holes is the channel's valence edge less the insulator's, and that for electrons is the insulator's conduction edge less the channel's. By our own rule, the glass's valence edge passes over one filled level for every 20 anions, which in oxides usually puts it 0.2 to 0.7 eV under the highest, and with nitrogen can put it further. Its conduction edge passes over up to as many empty levels that are spread over fewer than ten atoms.", "run_times": ["r²SCAN and HSE06 on the channel's crystal in our DFT code (8 atoms): 322 s on 16 vCPUs (Intel Xeon).", "melt, quench and vibrations of the glass with PET-MAD, 6 runs (116 atoms): 2,748 to 3,529 s each on 4 vCPUs (AMD EPYC).", "r²SCAN relaxation of the glass in our DFT code, 6 runs (116 atoms): 183 to 1,103 s each on 16 vCPUs (AMD EPYC).", "levels of the glass in our DFT code, once with HSE06 and twice with dielectric-dependent PBE0, 6 runs (116 atoms): 951 to 1,694 s each on 16 vCPUs (AMD EPYC).", "melt and quench of the insulator on the channel with PET-MAD, 10 runs (245 atoms): 1,240 to 1,692 s each on 16 vCPUs (AMD EPYC).", "r²SCAN relaxation of the stack in our DFT code, 10 runs (245 atoms): 242 to 1,433 s each on 16 vCPUs (AMD EPYC, Intel Xeon)."]}